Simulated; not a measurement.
{"formula": "Rh4Pt", "space_group": "Immm", "property": "optical response and colour of a metal", "method": {"name": "r²SCAN", "program": "dft", "known_error": "In our tests on 21 metals, its reflectance near 633 nm missed the measured one by 4 percentage points in the median, but by 19 to 28 in copper, TiN and AuAl₂, and in an earlier test by 38 in VN."}, "notes": ["The spectrum is that of independent particles, without local fields or spin–orbit coupling. The free electrons' damping isn't calculated, but taken as 0.1 eV. The transitions between bands are smeared by 0.1 eV, and their lifetimes, which would smooth peaks and dips, are left out.", "A reflectance is a flat surface's at normal incidence, and the colour is that of its mirror reflection in daylight. They and ε are means over polarisations. The film is free-standing and has that mean ε, and the sunlight is AM1.5G. The sphere is far smaller than the wavelength, and a value for a range is a mean over photon energy. The dip is the lowest clear local minimum from 390 to 750 nm, and its place is only rough.", "The lowest plasmon is taken as the first energy at which ε₁ rises through zero with an ε₂ under 2, or under 5 if that zero is sharp. The strongest peak of energy loss can lie far higher. Over 8 eV ε₁ often grazes zero, so the plasmon can be many eV wide, and another zero could have counted. Its energy hasn't been tested against measurement.", "The remaining notes are on the crystal's structure and ground state.", "Another structure of this formula, one from Alexandria in space group I4/m, lies 6 meV per atom below the crystal."], "structure": {"cell": {"a": 2.706, "b": 3.825, "c": 13.557}, "sites": [["Rh", "4i", 0, 0, 0.2011], ["Rh", "4i", 0, 0, 0.3974], ["Pt", "2a", 0, 0, 0]], "relaxed_in": "r²SCAN", "starting_structure": "a calculated one from the Alexandria database"}, "values": {"unscreened_plasma_energy_of_free_electrons_eV": 8.82, "least_unscreened_plasma_energy_over_polarisations_eV": 8.43, "polarisation_of_plasmon_and_onset": "none, as they are those of the mean ε", "lowest_plasmon_eV": 8.71, "interband_onset_eV": null, "reflectance_percent": {"450 nm": 77, "550 nm": 81, "633 nm": 82, "650 nm": 82}, "permittivity_at_633_nm": {"ε1": -36, "ε2": 30}, "dip_in_reflectance": {"wavelength_nm": 400, "reflectance_percent": 74}, "interband_ε2": {"0.5 eV": 110, "0.75 eV": 69, "1 eV": 59, "1.25 eV": 49, "1.5 eV": 42, "2 eV": 27, "3 eV": 15, "5 eV": 3.9}, "plasmonic_quality_−ε1/ε2_at_633_nm": 1.2, "colour_CIELAB": {"L*": 92, "a*": 0, "b*": 3, "C*": 3}, "sunlight_absorbed_by_an_opaque_piece_percent": 16, "daylight_through_a_10_nm_film_percent": 11, "width_of_hyperbolic_range_eV": 0.0, "absorption_of_a_small_sphere_in_water_um2_per_um3": {"400 to 700 nm": 6.8, "700 to 1350 nm": 1.4}, "mean_interband_ε2_from_800_to_2500_nm": 61}, "ground_state": {"method": "r²SCAN", "program": "dft", "energy_above_hull_meV_per_atom": 7, "magnetic_order": "none"}, "notes_on_the_results": {"notes": ["The free electrons' plasma energy is 8.82 eV (9.2 along a, 8.8 along b and 8.4 along c). With the transitions between bands, the lowest plasmon lies at 8.71 eV, where the mean ε₁ rises through zero and ε₂, with the free electrons' part, is 1.7.", "The mean ε₂ of the transitions between bands is already over 1 at 0.3 eV, the lowest energy that is looked at, so no onset is given. A clear window, in which it stays under 1 just above the plasmon, is looked for only where the plasmon lies under 5 eV.", "The absorption of a small sphere of it in water has no strong, clear peak between 0.5 and 5 eV, but rises to 97 μm² per μm³ by 5 eV. The sphere's plasmon needs ε₁ near −3.5 and a small ε₂."]}, "run_times": {"this_property": ["r²SCAN single point with independent-particle optics (5 atoms, 972 k-points, 486-point k-mesh for the optics, 94 bands, k·p interpolation between the k-points): 2.0 min on 4 vCPUs (AMD EPYC)."]}}